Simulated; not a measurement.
{"formula": "AgB4O6F", "space_group": "C2", "property": "barrier to an ion's migration", "of": {"ion": "Ag", "charge": 1, "mechanism": "vacancy", "path": "the easiest"}, "method": {"name": "r²SCAN in a supercell, on paths from nudged elastic bands in the learned potential PET-MAD", "program": "The DFT code, with UPET 0.3.1 and ASE 3.30 for the paths", "known_error": "For vacancies of singly charged cations in eleven crystals in our tests, plain r²SCAN missed measured barriers by 0.1 eV on average, and at worst by 0.3 eV."}, "notes": ["The barrier is the least energy, above the lowest form of one isolated vacancy, at which the hops that were found join into an endless path. The energy to make the vacancy, its binding to other defects, and zero-point motion are left out.", "The supercell has 72 atoms and repeats every 7.8 Å, with the crystal's lattice held. The vacancy is made by removing Ag⁺, against a uniform background charge, so no polaron goes with it.", "The potential's own figures and the size corrections come from structures that the learned potential PET-MAD relaxed and DFT didn't. The potential was trained on r²SCAN, and has no notion of charge.", "Each energy has its own size correction, for the strain between the defect and its periodic copies, which the potential finds in a cell of 288 atoms.", "The search follows a limited number of forms and hops, and can miss a lower path.", "Fixed settings of the search for hops, unless a run says otherwise: BFGS relaxes the defect's forms to 0.015 eV/Å or for 150 steps, whichever comes first. Each hop is first relaxed halfway along, in up to 5 of the roomiest ways past the atoms in between. Only hops that may bear on a barrier, and a few more, get a band, by one of those ways. Another way gets one only if its middle lies below that band's top, so a lower way can be missed. A band starts with 5 to 9 images between its ends, and has springs of 1 eV/Å² and the improved tangent. FIRE moves it to 0.3 eV/Å or for 25 steps, and then, with its top image climbing and looser limits for the others, to 0.04 eV/Å or for 80 steps. A band that passes a resting place is split there. A top image that hasn't settled is then moved on its own, by BFGS. A hop is given up if its ends relax to other places, if over 0.12 eV/Å is left on its top image, or if an atom jumps over 2.2 Å between images. In a larger cell BFGS relaxes each form and saddle to 0.01 eV/Å or for 110 steps, with a saddle kept from moving along its unstable mode, or along its band if none is found. It counts as lost there if its fastest atom's distance to one of its 4 nearest neighbours changes by over 0.3 Å. Any band still running 120 minutes into the search is stopped, and so is any relaxation at 180 minutes.", "Fixed settings of the denser bands in PET-MAD: up to 12 hops that still have no saddle, and may decide the easiest path or the barrier that was asked for, get such bands from two starts, and keep the lower. Those have 7 to 35 images between their ends, whatever number the run has set, and springs of 5 eV/Å². FIRE moves them whole for up to 250 steps, and only then do their top images climb, by BFGS. They are given up 220 minutes into the search, and in this potential the search's other two limits on time are 180 minutes longer than usual.", "Fixed settings of DFT's correction of a hop: it takes up to 10 quasi-Newton steps, which start from the potential's force constants and move no atom over 0.2 Å. They end once the next is predicted to change the energy by under 0.02 eV, or 0.06 after the last that is allowed, and that change is added. A saddle whose first forces reach 0.15 eV/Å (rms) is also tested by a step off it, if any step is left.", "The remaining notes are on the crystal's structure and ground state.", "r²SCAN puts Cu's and Ag's filled d levels too high, so such a compound's gap is typically 0.8 to 1.5 eV too narrow, and can close."], "structure": {"cell": {"a": 11.402, "b": 6.558, "c": 7.847, "beta": 109.31}, "sites": [["Ag", "4c", 0.1473, 0, 0.2229], ["B", "4c", 0.0604, 0.3124, 0.8246], ["B", "4c", 0.0968, 0.6654, 0.7868], ["B", "4c", 0.12, 0.5416, 0.2919], ["B", "4c", 0.1935, 0.0142, 0.8103], ["O", "4c", 0.0259, 0.7049, 0.2621], ["O", "4c", 0.0622, 0.3484, 0.2103], ["O", "4c", 0.0995, 0.1132, 0.8526], ["O", "4c", 0.1419, 0.468, 0.8283], ["O", "4c", 0.1873, 0.8058, 0.7982], ["O", "4c", 0.2127, 0.617, 0.2182], ["F", "4c", 0.1742, 0.5094, 0.4796]], "relaxed_in": "r²SCAN", "starting_structure": "a guess, made by putting other elements into another crystal's structure, and relaxing or resizing it with learned potentials"}, "values": {"barrier_eV": 0.71, "path_crosses_the_crystal": "in the (2 0 −1) plane", "hops_calculated_in_DFT": [{"between": "two Ag sites", "length_Å": 5.33, "saddle_above_the_lowest_form_eV": 0.71}], "neighbours_of_the_moving_ion": {"at_the_limiting_saddle": "2 F at 2.26 to 2.59 Å and 2 O at 2.31 to 2.65 Å", "nearest_other_atom_there": "B at 2.71 Å", "nearest_F_there_had_they_not_moved": "1.47 to 2.26 Å", "nearest_F_when_it_is_on_its_lattice_site": "1 at 2.54 Å"}, "size_correction_in_the_barrier_eV": 0.03, "by_the_learned_potential_alone": {"barrier_eV": 0.72, "energies_along_the_limiting_hop_without_size_correction_eV": [0.0, 0.07, 0.31, 0.58, 0.68, 0.63, 0.57, 0.51, 0.33, 0.11, 0.0], "limiting_hop_bows_by_Å": 0.5}}, "ground_state": {"method": "r²SCAN", "program": "dft", "energy_above_hull_meV_per_atom": 1, "magnetic_order": "none"}, "notes_on_the_results": {"notes": ["For the vacancy, DFT's energy is that of a structure which the potential relaxed and DFT didn't, since DFT's forces on it were already small. The path that was followed crosses the crystal along b. With other hops, which only the potential followed here and puts no higher than the limiting one, a path crosses the crystal in the (2 0 −1) plane. The search tries no hop longer than 5.3 Å, and the 0.71 eV hop is nearly that long, so it may have missed a lower path.", "On the potential's vacancy and saddle, r²SCAN found forces of 0.13 eV/Å (rms). Relaxing the saddle in r²SCAN moved atoms by up to 0.13 Å. That took 1 step for the saddle.", "Of 2 candidate hops, the potential has a finished band for each. With no correction for the cell's size, it has the limiting hop's top at 0.68 eV. The lowest hop that this calculation left to the potential is one of 3.97 Å in the ac plane, with its top at 0.28 eV.", "No barrier is given for all three directions, since Ag's sites don't join up in all three directions by hops of up to 5.3 Å, the longest that the search follows in so small a supercell.", "In the supercell the potential has 0.68 eV for the saddle that limits its own easiest path, and on the same structures, with no atom moved, a second potential, PET-OMat, has 0.65 eV."]}, "run_times": {"this_property": ["The learned potential PET-MAD, relaxations and nudged elastic bands for a vacancy's hops, then single points of the smaller cell in PET-OMat (71 atoms, at least 2 paths, minima and saddles relaxed again with 287 atoms): 4.8 min on 16 vCPUs (AMD EPYC).", "The learned potential PET-MAD, finite-difference Hessian to precondition DFT's steps, 2 runs (71 atoms): 70 to 71 s each on 4 vCPUs (AMD EPYC).", "r²SCAN single point, 4 runs (71 atoms, 1 k-point, charged cell): 9 to 14 s each on 4 vCPUs (AMD EPYC), summing to 45 s.", "Together these used 89 vCPU-minutes."]}}